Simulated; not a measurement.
{"formula": "Rb2LiCoO4", "space_group": "Fddd", "property": "relaxed structure and formation energy", "method": {"name": "r²SCAN+U (U = 2.3 eV on Co)", "program": "dft", "known_error": "On oxides and halides with a U in our tests, it missed measured formation enthalpies by 0.03 eV per atom and volumes by 1% on average. Its competing phases and elements may have used any of our builds. Put on one zero, their energies agreed within 0.13 meV per atom in nine of ten, but about one magnetic run in fifty ended in another state."}, "notes": ["A learned potential took the relaxation's first steps, and DFT finished it. No distortion of lower symmetry was looked for, except any that an order of spins or orbitals brings, so the crystal may be unstable against one.", "The hull is built from a list of measured and predicted phases of these elements, in the same method. Most of those were relaxed by a learned potential and then loosely by DFT, which in a few left the potential's cell as it was.", "The energies of the metals with a U, and of O₂, F₂ and Cl₂, each have a shift that is fitted to measured formation enthalpies.", "The formation energy is relative to bcc Rb, bcc Li, Co's fitted energy and O₂'s fitted energy.", "Our list of phases has no other structure of this formula, so none was compared.", "Its gap is called direct or indirect in the zone of the magnetic cell, which is twice as large as the crystal's primitive cell and folds its bands.", "In our tests on oxides, the gap in r²SCAN with a U missed measured ones by 0.5 eV on average, and was about as often too wide as too narrow.", "r²SCAN+U can choose the wrong magnetic order, or give one to a crystal that really has none."], "caution": "Some of these results are doubtful; see the notes after them.", "values": {"formation_energy_eV_per_atom": -1.366, "energy_above_hull_meV_per_atom": 110, "band_gap_eV": 1.17, "gap_is_direct": true, "least_direct_gap_eV": 1.17, "density_g_per_cm3": 3.57, "volume_Å3_per_atom": 17.47, "magnetic_order": "antiferromagnetic", "kind_of_order_is_decided_in_this_method": true, "net_moment_μB_per_formula_unit": 0.0, "dimensions_of_bonding": 3, "is_polar": false, "nearest_neighbours_Å": {"Co–O": 1.73, "Li–O": 1.88, "Rb–O": 2.94}, "neighbours": {"Rb": "8 O at 2.94 to 3.24 Å", "Li": "4 O at 1.88 Å [LiO₄, with angles of 90, 111 and 130°]", "Co": "4 O at 1.73 Å [CoO₄ tetrahedron, angles 101 to 125°]", "O": "1 Co at 1.73 Å, 1 Li at 1.88 Å and 4 Rb at 2.94 to 3.24 Å"}, "shortest_distances_of_other_pairs_Å": {"Li–Co": 2.44, "Rb–Li": 3.4, "Rb–Co": 3.51, "Rb–Rb": 3.73}, "lowest_mixture_of_other_formulas": [{"formula": "Rb2Li2CoO4", "space_group": "P-1", "share_of_atoms": 0.346, "formation_energy_eV_per_atom": -1.625, "structure_is_by_analogy": true}, {"formula": "Rb6Co2O7", "space_group": "P2_1/c", "share_of_atoms": 0.288, "formation_energy_eV_per_atom": -1.422, "structure_is_from": "the Materials Project"}, {"formula": "LiCoO2", "space_group": "R-3m", "share_of_atoms": 0.192, "formation_energy_eV_per_atom": -1.699, "structure_is_from": "the Materials Project"}, {"formula": "RbO2", "space_group": "I4/mmm", "share_of_atoms": 0.173, "formation_energy_eV_per_atom": -1.022, "structure_is_from": "the Materials Project"}], "energy_above_that_mixture_meV_per_atom": 110}, "structure": {"origin_choice": 2, "cell": {"a": 4.873, "b": 11.799, "c": 19.442}, "sites": [["Rb", "16g", 0.125, 0.125, 0.2998], ["Li", "8a", 0.125, 0.125, 0.125], ["Co", "8b", 0.125, 0.125, 0.625], ["O", "32h", 0.1022, 0.2844, 0.8342]], "relaxed_in": "r²SCAN+U (U = 2.3 eV on Co)", "before_relaxation": {"source": "a calculated one from the Alexandria database", "space_group": "Fddd", "origin_choice": 2, "cell": {"a": 4.94, "b": 11.975, "c": 19.984}, "sites": [["Rb", "16g", 0.125, 0.125, 0.3004], ["Li", "8a", 0.125, 0.125, 0.125], ["Co", "8b", 0.125, 0.125, 0.625], ["O", "32h", 0.0992, 0.2852, 0.8344]]}}, "notes_on_the_results": {"notes": ["Through its 4 O, Li shares edges with 2 Co. Through its 4 O, Co shares edges with 2 Li. That count leaves out Rb.", "Occupations of the d shells' natural orbitals, out of 1 for each spin, with U = 2.3 eV on Co: Co, majority 1.00, 0.99 × 3, 0.70 and minority 0.52, 0.49, 0.48, 0.42, 0.40.", "The electrons with a U may settle in several states, and this is the lowest that a search found in this cell."]}, "run_times": {"relaxation_and_ground_state": ["The learned potential PET-OMat, first guess at the structure, which DFT may not use (16 atoms): 13 s on 4 vCPUs (Intel Xeon).", "r²SCAN+U single point, 8 runs (16 atoms): from 10 s (48 k-points, light settings) to 22 s (160 k-points) on 4 vCPUs (Intel Xeon), summing to 2.3 min.", "r²SCAN+U single point, 8 runs (spin-polarised): from 6 s (32 atoms, 12 k-points, light settings) to 54 s (32 atoms, 36 k-points, light settings) on 16 vCPUs (Intel Xeon), summing to 2.6 min.", "r²SCAN+U search for the lowest filling of the orbitals, 2 runs (spin-polarised, light settings): 33 s (32 atoms, 6 k-points) and 37 s (16 atoms, 12 k-points) on 4 vCPUs (Intel Xeon).", "r²SCAN+U relaxation, 3 runs (16 atoms): from 11 s (48 k-points, spin-polarised, 6 steps) to 16 s (81 k-points, 7 steps) on 16 vCPUs (Intel Xeon), summing to 39 s.", "r²SCAN+U single point with band energies, 2 runs (32 atoms, 72 k-points, spin-polarised): 41 s (bands at 15 k-points) and 65 s (bands at 85 k-points) on 16 vCPUs (Intel Xeon).", "Together these used 95 vCPU-minutes."]}}